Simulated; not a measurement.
{"formula": "TiI2Cl", "space_group": "Amm2", "property": "refractive index and optical absorption", "method": {"name": "r²SCAN+U+rVV10 by independent particles, moved to HSE06's gap, without excitons, local fields, phonons or spin–orbit coupling", "program": "dft", "known_error": "We have no test on magnets, and in our tests on 54 other crystals with direct gaps over 1.2 eV, it missed the refractive index measured below the gap by 3% on average."}, "notes": ["In a magnet one shift for all transitions is crude, and those within an ion's own shell, which colour many such crystals, are missing. Local fields would lower the index and the absorption most for light polarised perpendicular to its chains. If p, d or f levels of I form a band edge, spin–orbit coupling mixes them, which can brighten a weak or forbidden transition, though not one that parity forbids, and can shrink the spread between polarisations.", "HSE06 can hold up moments and open a false gap in a compound that is really a metal, as many with one d electron or a mixed valence are.", "The onsets share the error of HSE06's gap. In our tests on 44 magnetic insulators of 3d metals, HSE06 missed the measured gap, mostly an edge of absorption, by 0.7 eV on average, and was usually too wide.", "The remaining notes are on the crystal's structure and ground state.", "In our tests on five chlorides and bromides, the gap in r²SCAN with a U was up to 1.5 eV too narrow.", "r²SCAN+U+rVV10 can choose the wrong magnetic order, or give one to a crystal that really has none.", "A U can give moments to a compound with one d electron that really has none, as it does the metal SrVO₃, and VO₂, whose ions really pair."], "values": {"refractive_index_at_long_wavelengths": 2.19, "electronic_permittivity": 4.79, "refractive_index_at_589_nm": 2.39, "refractive_index_at_589_nm_by_polarisation": {"along a": 2.53, "along b": 2.26, "along c": 2.38}, "birefringence_at_long_wavelengths": 0.188, "birefringence_at_589_nm": 0.268, "abbe_number": null, "onset_of_direct_absorption_at_1_per_μm_eV": 2.28, "onset_above_band_gap_eV": 0.05, "onset_of_direct_absorption_at_10_per_μm_eV": 2.83, "direct_absorption_at_589_nm_per_μm": 0, "efficiency_of_an_ideal_solar_cell_0.5_μm_thick_by_direct_absorption_percent": 15.4}, "structure": {"cell": {"a": 6.371, "b": 12.047, "c": 7.105}, "sites": [["Ti", "4c", 0.2591, 0, 0], ["I", "2a", 0, 0, 0.3219], ["I", "2b", 0.5, 0, 0.669], ["I", "4d", 0, 0.1657, 0.8504], ["Cl", "4e", 0.5, 0.1376, 0.1322]], "relaxed_in": "r²SCAN+U+rVV10 (U = 1.4 eV on Ti)", "starting_structure": "a calculated one from the Open Quantum Materials Database"}, "ground_state": {"method": "r²SCAN+U+rVV10", "program": "dft", "energy_above_hull_meV_per_atom": 36, "magnetic_order": "antiferromagnetic"}, "notes_on_the_results": {"notes": ["Every transition is moved up by 0.79 eV, which makes the least direct gap 2.23 eV, as in HSE06. That is also its band gap.", "The transition across r²SCAN+U+rVV10's least direct gap is weak: its Kane energy 2|p|²/m is 0.02 eV, as a mean over polarisations (0.04 along a, 0.01 along b and 0.02 along c). Several states lie at each end, and the Kane energy is summed over those at one end. The first transition at that point whose mean Kane energy is 1 eV or more lies 1.51 eV higher.", "Some polarisation reaches 1 per μm at 2.25 eV, and at 2.63 eV all of them do, a spread of 0.38 eV. By axis, it is first reached at 2.25 eV along a, 2.63 eV along b and 2.28 eV along c.", "Up to 9 eV, the mean ε₂, smoothed by 0.1 eV, has peaks of 4.5 at 4.0 eV and 4.2 at 5.2 eV.", "The mean index rises by 0.1973 from 656 to 486 nm, for an Abbe number of 7.1, which doesn't count, since the crystal absorbs at or near those wavelengths.", "Sunlight (AM1.5G) offers 10.0 mA/cm² above the band gap of 2.23 eV, of which a film 500 nm thick on a mirror, with no reflection at its front, absorbs 8.6. With only the radiative loss of a perfect absorber with that gap, a film's efficiency would be 15.4%."]}, "run_times": {"this_property": ["HSE06 single point with band energies (32 atoms, 9 k-points, bands at 1 k-point, spin-polarised): 1.7 min on 32 vCPUs (Intel Xeon).", "r²SCAN+U+rVV10 single point with independent-particle optics (32 atoms, 64 k-points, 438 bands, k·p interpolation between the k-points, spin-polarised): 4.5 min on 16 vCPUs (AMD EPYC).", "r²SCAN+U+rVV10 single point with independent-particle optics (32 atoms, 64 k-points, 1 k-point for the optics, 93 empty bands, spin-polarised): 8.7 min on 16 vCPUs (Intel Xeon).", "Together these used 4.4 vCPU-hours."]}}